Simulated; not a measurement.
{"formula": "W5Al", "space_group": "Cmmm", "property": "Bader charges", "method": {"name": "r²SCAN, with Bader's analysis of the density", "program": "our DFT code", "known_error": "In our tests on over 100 crystals, our DFT code's and VASP's mean charges of an element differed by 0.01 e in the median, and by about 0.3 e at most, in perchlorates, where our DFT code's match a calculation with all the electrons."}, "notes": ["Sites are numbered by element in the order of the structure's list, and are given only where an element's atoms differ by 0.05 e or more.", "A Bader charge is not an oxidation state: in a salt it's usually smaller, and in an alloy it also counts how the atoms share the space.", "Our own script averages the atoms' charges, and gives any maximum of the density on a bond between two like atoms of a non-metal or metalloid to those atoms.", "Electrons between the atoms, as in an electride, count as an atom's unless the density has a maximum there.", "The values leave out spin–orbit coupling."], "values": {"mean_charges_e": {"W": -0.29, "Al": 1.44}, "charges_of_unlike_sites_e": {"W1": -0.86, "W2": -0.04, "W3": -0.25}, "mean_basin_volumes_Å3": {"W": 17.3, "Al": 7.6}}, "structure": {"cell": {"a": 3.176, "b": 13.302, "c": 4.459}, "sites": [["W", "2a", 0, 0, 0], ["W", "4i", 0, 0.3382, 0], ["W", "4j", 0, 0.171, 0.5], ["Al", "2c", 0.5, 0, 0.5]], "relaxed_in": "r²SCAN", "starting_structure": "a calculated one from the Alexandria database"}, "ground_state": {"method": "r²SCAN", "program": "our DFT code", "energy_above_hull_meV_per_atom": 96, "magnetic_order": "none"}, "run_times": {"this_property": ["Our DFT code, r²SCAN single point with Bader charges (6 atoms, 972 k-points): 40 s on 4 vCPUs (AMD EPYC)."]}}